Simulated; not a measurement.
{"formula": "Zr2Co2Ga", "space_group": "C2/c", "property": "magnetic ground state among collinear orders", "method": {"name": "r²SCAN", "program": "dft", "known_error": "On metals of V to Ni other than oxides and halides in our tests, it told rightly whether a magnet has a net moment or is an antiferromagnet in 82 of 96, made strong magnets' net moments 14% too large on average, and gave moments to 13 of 22 that have no magnetic order. Its competing phases and elements may have used any of our builds. Put on one zero, their energies agreed within 0.13 meV per atom in nine of ten, but about one magnetic run in fifty ended in another state."}, "notes": ["The moments are spins alone, and a site's is that within a sphere whose radius is about 0.4 of its atom's shortest bond.", "r²SCAN puts the magnetic metals Cr, Fe and Co too low in energy beside many of their compounds, so one that has been made can seem unstable, most of all where that element is among its competing phases.", "Plain r²SCAN's moments in the antiferromagnetic metals that we tested were about right where the measured ones are large, but 1 to 2 μB too high where those are about 2 μB or less. Plain r²SCAN also gives moments, small or large, to many metals that have no magnetic order."], "caution": "Some of these results are doubtful; see the notes after them.", "structure": {"cell": {"a": 8.872, "b": 5.014, "c": 7.438, "beta": 105.16}, "sites": [["Zr", "8f", 0.1453, 0.1609, 0.1447], ["Co", "8f", 0.1421, 0.354, 0.5057], ["Ga", "4e", 0, 0.6607, 0.25]], "relaxed_in": "r²SCAN", "starting_structure": "a calculated one from the Alexandria database"}, "values": {"magnetic_order": "antiferromagnetic", "kind_of_order_is_decided_in_this_method": true, "net_moment_μB_per_formula_unit": 0.0, "site_moments_μB": {"Zr": [0.1, -0.1], "Co": [0.95, -0.95]}, "list_of_orders": [{"order": "the ground state's order (spins opposed in none of the Co–Co pairs at 2.20 Å, none at 2.90 Å and all at 3.99 Å)", "energy_meV_per_magnetic_atom": -14.9}, {"order": "spins opposed in none of the Co–Co pairs at 2.20 Å, all at 2.90 Å and none at 3.99 Å", "energy_meV_per_magnetic_atom": -5.7}, {"order": "parallel spins", "energy_meV_per_magnetic_atom": 0}, {"order": "spins opposed in none of the Co–Co pairs at 2.20 Å, all at 2.90 Å and all at 3.99 Å", "energy_meV_per_magnetic_atom": 0.3}]}, "ground_state": {"method": "r²SCAN", "program": "dft", "energy_above_hull_meV_per_atom": 54}, "notes_on_the_results": {"notes": ["By their coarse meshes of k-points, the list's energies can be several meV off.", "Spins are parallel out to 2.90 Å, and opposed in all of the Co–Co pairs at 3.98 Å and in all at 4.00 Å. The spins form alternating (001) layers, 3.6 Å apart.", "This is the lowest state found from 11 collinear starts. The list's distances and energies, per Co, are from rougher runs with fewer k-points, on the structure relaxed from parallel spins. With the two compared states relaxed and with the full k-points, this state lies 15.9 meV per Co below parallel spins. The list leaves out further states, from +32 up."]}}